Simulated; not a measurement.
{"formula": "AcHIBr", "space_group": "R3m", "property": "orbital make-up of the electronic states", "method": {"name": "r²SCAN+rVV10, with Löwdin's projections of the states", "program": "our DFT code", "known_error": "In our tests on 61 crystals, our DFT code and VASP agreed within 0.05 eV on a centre and 1 point on a share nine times in ten, but another choice of orbitals often changes a share by 10 to 60% of itself, and typically moves a centre by 0.1 eV, or by 0.3 for an early metal's d and 0.7 for a metal's p."}, "notes": ["Our DFT code projects the states on free atoms' orbitals, made orthogonal by Löwdin's method, and our own script averages over energy, so counts and shares are approximate.", "A shell's centre is the mean energy of the middle 80% of its filled states, over all its element's atoms, and its marks are the means around their 10% and 90% points. Its count includes its share of the bonds, so a formally empty shell has one too.", "Energies are from the valence-band top, and states are counted down to −12 eV, or −17 for Ac 6d, I 5p and Br 4p. A shell may have gaps between its marks, so its centre is a mean and needn't be a level. Weight in a distant band can pull a mark far out, and the centre too.", "The shares of the highest filled and the lowest empty state are means over any states that are degenerate with them. Those within 0.3 eV can differ, since a flatter band nearby can outweigh that state.", "The rest of the states lies in shells that aren't named, such as most elements' outer s, or in no orbital, as between the atoms. Most metals' empty p shells aren't projected on, so their neighbours' counts and shares take in part of that weight.", "The d shell of Ac is wide enough to take in part of the neighbours' states, so its weight in the filled states can be too high.", "The f shell of Ac is empty in the free atom, so its count is mixed in from other states, and its weight in the filled states depends much on the projection.", "r²SCAN puts the empty f levels of Ac too low, so their share of the lowest empty states can be too high.", "These states are calculated without spin–orbit coupling, which would split Br 4p and I 5p.", "The remaining notes are on the crystal's structure and ground state.", "The gap of a halide in r²SCAN+rVV10 is typically 25 to 35% too narrow, by our tests.", "With spin–orbit coupling a gap in r²SCAN+rVV10 is usually too narrow, so it needn't be nearer the real one than the gap without."], "structure": {"cell": {"a": 4.33, "c": 22.303}, "sites": [["Ac", "3a", 0, 0, 0], ["H", "3a", 0, 0, 0.3344], ["I", "3a", 0, 0, 0.7682], ["Br", "3a", 0, 0, 0.5793]], "relaxed_in": "r²SCAN+rVV10", "starting_structure": "a calculated one from the Alexandria database"}, "values": {"filled_shells": {"Ac 6d": {"electrons_per_atom": 1.8, "centre_eV": null, "lower_mark_eV": null, "upper_mark_eV": -0.4}, "Ac 5f": {"electrons_per_atom": 0.4, "centre_eV": -1.17, "lower_mark_eV": -5.5, "upper_mark_eV": -0.3}, "H 1s": {"electrons_per_atom": 1.1, "centre_eV": -1.13, "lower_mark_eV": -2.9, "upper_mark_eV": -0.3}, "I 5p": {"electrons_per_atom": 5.2, "centre_eV": -0.92, "lower_mark_eV": -2.2, "upper_mark_eV": -0.3}, "Br 4p": {"electrons_per_atom": 5.3, "centre_eV": -1.85, "lower_mark_eV": -2.7, "upper_mark_eV": -0.8}}, "shares_within_0.3_eV_of_the_valence_band_top_percent": {"I 5p": 67, "H 1s": 12, "Ac 6d": 10, "Ac 5f": 5, "Br 4p": 5, "the rest": 1}, "shares_within_0.3_eV_of_the_conduction_band_bottom_percent": {"Ac 6d": 61, "Ac 5f": 11, "Br 4p": 4, "I 5p": 3, "H 1s": 2, "the rest": 21}, "shares_of_the_highest_filled_state_percent": {"I 5p": 62, "H 1s": 17, "Ac 5f": 9, "Br 4p": 7, "Ac 6d": 5, "the rest": 1}, "shares_of_the_lowest_empty_state_percent": {"Ac 6d": 62, "Ac 5f": 10, "Br 4p": 2, "H 1s": 1, "the rest": 24}}, "ground_state": {"method": "r²SCAN+rVV10", "program": "our DFT code", "energy_above_hull_meV_per_atom": 0, "magnetic_order": "none"}, "notes_on_the_results": {"notes": ["Part of Ac 6d lies far down, among the s bands, which pull its lower mark down to −11.0 eV, and can pull its centre too, which comes out at −2.27 eV, so neither is given as a value."]}, "run_times": {"this_property": ["Our DFT code, r²SCAN+rVV10 single point with density of states (4 atoms, 7×7×7 k-mesh, 15×15×15 k-mesh for the density of states): 44 s on 16 vCPUs (Intel Xeon)."]}}